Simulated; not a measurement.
{"formula": "SrLaMnFeO6", "space_group": "Pmma", "property": "Bader charges", "method": {"name": "r²SCAN+U (U = 1.7 eV on Mn and 2.5 eV on Fe), with Bader's analysis of the density", "program": "our DFT code", "known_error": "In our tests on over 100 crystals, our DFT code's and VASP's mean charges of an element differed by 0.01 e in the median, and by about 0.3 e at most, in perchlorates, where our DFT code's match a calculation with all the electrons."}, "notes": ["Sites are numbered by element in the order of the structure's list, and are given only where an element's atoms differ by 0.05 e or more.", "A Bader charge is not an oxidation state: in a salt it's usually smaller, and in an alloy it also counts how the atoms share the space.", "Our own script averages the atoms' charges, and gives any maximum of the density on a bond between two like atoms of a non-metal or metalloid to those atoms.", "The remaining notes are on the crystal's structure and ground state.", "In our tests on oxides, the gap in r²SCAN with a U missed measured ones by 0.5 eV on average, and was about as often too wide as too narrow.", "r²SCAN+U can choose the wrong magnetic order, or give one to a crystal that really has none."], "structure": {"cell": {"a": 5.488, "b": 7.683, "c": 10.99}, "sites": [["Sr", "2e", 0.25, 0, 0.1182], ["Sr", "2f", 0.25, 0.5, 0.122], ["La", "2e", 0.25, 0, 0.6288], ["La", "2f", 0.25, 0.5, 0.6297], ["Mn", "4k", 0.25, 0.2535, 0.8776], ["Fe", "4k", 0.25, 0.2468, 0.3727], ["O", "2e", 0.25, 0, 0.3451], ["O", "2e", 0.25, 0, 0.8526], ["O", "2f", 0.25, 0.5, 0.4018], ["O", "2f", 0.25, 0.5, 0.8954], ["O", "4g", 0, 0.2316, 0], ["O", "4h", 0, 0.2178, 0.5], ["O", "8l", 0.0168, 0.2749, 0.7519]], "relaxed_in": "r²SCAN+U (U = 1.7 eV on Mn and 2.5 eV on Fe)", "starting_structure": "a calculated one from the Materials Project"}, "values": {"mean_charges_e": {"Sr": 1.62, "La": 2.16, "Mn": 1.99, "Fe": 1.91, "O": -1.28}, "charges_of_unlike_sites_e": {"O1": -1.32, "O2": -1.24, "O3": -1.34, "O4": -1.22, "O5": -1.27, "O6": -1.33, "O7": -1.26}, "mean_basin_volumes_Å3": {"Sr": 15.1, "La": 17.2, "Mn": 6.7, "Fe": 7.0, "O": 11.7}}, "ground_state": {"method": "r²SCAN+U", "program": "our DFT code", "energy_above_hull_meV_per_atom": 20, "magnetic_order": "antiferromagnetic"}, "notes_on_the_results": {"notes": ["The remaining notes are on the crystal's structure and ground state.", "The crystal's relaxation began in space group P2/c with 40 atoms in the primitive cell, and ended within 0.03 Å of the higher symmetry of space group Pmma.", "The crystal lies 20 meV per atom above another structure of this formula, one from the Materials Project in space group Pc."]}, "run_times": {"this_property": ["Our DFT code, r²SCAN+U single point with Bader charges (40 atoms, 96 k-points, spin-polarised): 3.4 min on 16 vCPUs (Intel Xeon)."]}}